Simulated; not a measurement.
{"formula": "TiFeRuSn", "space_group": "F-43m", "property": "lattice thermal conductivity", "of": {"temperature_K": 300}, "method": {"name": "the phonons' Boltzmann equation with three-phonon, four-phonon and isotope scattering but none by spins, and wave-like tunnelling between branches, on forces from r²SCAN", "program": "The DFT code, phono3py 4.13 and FourPhonon 1.3, with our own scripts for the force constants", "known_error": "In our test of r²SCAN near 300 K on 44 crystals that are bonded in three dimensions, it lay typically 13% above single crystals' measured values and 50% above polycrystals', and one in ten was off by a factor of 2. None of those was a metal or a magnet, or held hydrogen."}, "notes": ["Fe and Ru are ordered here on sites with like surroundings, over which a real sample may mix them at random. The conductivity is the ordered model's. Scattering by disorder is left out, so the disordered alloy's may be several times lower, above all where it mixes unlike masses.", "The conductivity is a mean over directions, for the perfect lattice as it is at 0 K, whether or not that survives to this temperature.", "The force constants were fitted to the forces in 62 randomly displaced supercells, without the long-range forces of Born charges, for which the crystal's gap in r²SCAN is too narrow.", "The strongest bonds set the cubic forces' share, which says little of a loosely held atom.", "The carriers' medians are weighted by the heat that each mode carries, and that of the free path needn't be the product of the other two. These medians follow whichever modes still carry the heat, so more scattering can raise them.", "Branches are counted from the lowest at each wavevector.", "The phonons' mesh has 3,375 wavevectors, and a listed mode's share of the heat is that of all its equivalent wavevectors together. The modes nearest Γ also stand for the longer waves that the mesh misses, so their shares, and those of the lowest frequencies, depend on the mesh.", "Tunnelling between branches is in the conductivity, and is left out of the shares of the heat and of the medians.", "The grains' walls are taken to scatter every phonon.", "The heat capacity and the diffusivity too are the vibrations' alone.", "Wavevectors q are in the reciprocal axes of the conventional cell.", "The values leave out spin–orbit coupling.", "The remaining notes are on the crystal's structure and ground state.", "r²SCAN puts the magnetic metals Cr, Fe and Co too low in energy beside many of their compounds, so one that has been made can seem unstable, most of all where that element is among its competing phases.", "r²SCAN can choose the wrong magnetic order, or give one to a crystal that really has none."], "caution": "The crystal's structure or ground state is in some doubt; see the notes after the results.", "values": {"conductivity_W_per_m_K": 16, "isotopically_pure_conductivity_W_per_m_K": 17, "conductivity_in_100_nm_grains_W_per_m_K": 10, "frequency_below_which_heat_is_carried_in_100_nm_grains_cm-1": {"50%": 111, "90%": 241}, "percent_of_heat_by_the_lowest_three_branches_in_100_nm_grains": 67, "lattice_thermal_diffusivity_mm2_per_s": 6.0, "isochoric_heat_capacity_MJ_per_m3_K": 2.62, "heat_carriers": {"median_free_path_nm": 45, "median_speed_km_per_s": 2.9, "median_lifetime_ps": 14, "percent_of_heat_capacity_that_carries_half_the_heat": 2.5}, "frequency_below_which_heat_is_carried_cm-1": {"50%": 92, "90%": 217}, "percent_of_heat_by_frequency_cm-1": {"0 to 50": 21, "50 to 100": 34, "100 to 150": 19, "150 to 200": 10, "200 to 250": 10, "250 to 300": 6}, "percent_of_heat_by_branch": {"1": 23, "2": 22, "3": 31, "4": 4, "5": 5, "6": 4, "7 to 12": 11}, "modes_that_carry_the_most_heat": [{"branch": 3, "at": "q = (1/15, 1/15, 1/15)", "equivalent_wavevectors": 8, "frequency_cm-1": 37, "speed_km_per_s": 5.9, "lifetime_ps": 65, "percent_of_heat": 4.4}, {"branch": 3, "at": "q = (1/5, 1/15, 1/15)", "equivalent_wavevectors": 24, "frequency_cm-1": 69, "speed_km_per_s": 5.5, "lifetime_ps": 24, "percent_of_heat": 3.0}, {"branch": 2, "at": "q = (1/15, 1/15, 1/15)", "equivalent_wavevectors": 8, "frequency_cm-1": 21, "speed_km_per_s": 3.3, "lifetime_ps": 110, "percent_of_heat": 2.3}, {"branch": 1, "at": "q = (1/15, 1/15, 1/15)", "equivalent_wavevectors": 8, "frequency_cm-1": 21, "speed_km_per_s": 3.3, "lifetime_ps": 110, "percent_of_heat": 2.3}, {"branch": 3, "at": "q = (2/15, 0, 0)", "equivalent_wavevectors": 6, "frequency_cm-1": 42, "speed_km_per_s": 5.7, "lifetime_ps": 51, "percent_of_heat": 2.3}, {"branch": 3, "at": "q = (2/15, 2/15, 0)", "equivalent_wavevectors": 12, "frequency_cm-1": 60, "speed_km_per_s": 5.7, "lifetime_ps": 25, "percent_of_heat": 1.9}, {"branch": 3, "at": "q = (1/5, 1/5, 1/15)", "equivalent_wavevectors": 24, "frequency_cm-1": 90, "speed_km_per_s": 5.2, "lifetime_ps": 17, "percent_of_heat": 1.7}, {"branch": 3, "at": "q = (4/15, 2/15, 0)", "equivalent_wavevectors": 24, "frequency_cm-1": 92, "speed_km_per_s": 5.2, "lifetime_ps": 17, "percent_of_heat": 1.7}], "heat_capacity_weighted_anharmonic_linewidth_percent_of_frequency": 0.34, "cubic_forces_at_classical_thermal_displacements_percent_of_harmonic": 13, "four_phonon_percent_of_heat_carrying_phonons_scattering": 4, "tunnelling_percent_of_conductivity": 1}, "structure": {"cell": {"a": 6.158}, "sites": [["Ti", "4a", 0, 0, 0], ["Fe", "4c", 0.25, 0.25, 0.25], ["Ru", "4d", 0.75, 0.75, 0.75], ["Sn", "4b", 0.5, 0.5, 0.5]], "relaxed_in": "r²SCAN", "starting_structure": "a calculated one from the Open Quantum Materials Database"}, "ground_state": {"method": "r²SCAN", "program": "dft", "energy_above_hull_meV_per_atom": 83, "magnetic_order": "antiferromagnetic"}, "notes_on_the_results": {"notes": ["The forces are those of the antiferromagnetic state that was calculated, at 0 K. Its spins then have less symmetry than the crystal, so the fit averages the force constants over their domains, and misses the harmonic forces by 1.5%. Heat that the spins carry is left out, and so is their scattering of phonons. That scattering would lower the lattice's part, above all where the spins are disordered. In our test at 300 K, MnF₂, MnO and MnTe, and NiO and Fe₂O₃ with a U, came out at 0.7 to 1.4 times their measured conductivities, but Cr₂O₃ at 3.4 times.", "The conductivity would be 4% higher without four-phonon scattering, and 3% lower in the relaxation-time approximation.", "Our own correction for the longest sound waves, which phono3py's mesh samples poorly, gives 8% of the conductivity.", "By the fitted force constants, the lowest optical mode at Γ is 220 cm⁻¹, with 62% of its kinetic energy on Sn, 21% on Ru and 13% on Ti; and the lowest mode of the waves that double the cell, at L, is 117 cm⁻¹, moving the atoms mostly across the wavevector, with 56% of its kinetic energy on Sn and 37% on Ru. A mode can be low because its atoms are heavy, so these shares needn't show which atom is held most loosely.", "A separate calculation of its harmonic spectrum, by frozen waves, found no imaginary mode at its own wavevectors.", "The remaining notes are on the crystal's structure and ground state.", "Calculated moments can open a gap as narrow as this crystal's in one that is really a metal, as r²SCAN's do in TaSe₂, though a real gap may also be wider."]}, "run_times": {"this_property": ["Drawing of randomly displaced supercells: 1 s on 4 vCPUs (AMD EPYC).", "r²SCAN single point, 66 runs (spin-polarised): from 46 s (24 atoms, 54 k-points) to 4.0 min (40 atoms, 80 k-points) on 16 vCPUs, summing to 1.8 h.", "phono3py and FourPhonon, phonon Boltzmann transport with three-phonon scattering and randomly sampled four-phonon processes, after a fit of force constants to given forces (4 atoms, 3,375 three-phonon q-points): 1.8 min on 16 vCPUs (AMD EPYC).", "Together these used 29 vCPU-hours."]}}